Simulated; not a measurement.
{"formula": "PtHg", "space_group": "P4/mmm", "property": "relaxed structure and ground state", "method": {"name": "rev-vdW-DF2", "program": "VASP 6.6.1", "in_general": "The crystal is relaxed with density functional theory in VASP, a plane-wave PAW code, using rev-vdW-DF2, a nonlocal van der Waals functional, with spin. DFT starts from a learned potential's guess (PET-MAD or PET-OMat) where that lies near the starting structure, and from the starting structure too where the guess goes far. A few collinear magnetic orders are tried wherever a moment survives, and the relaxation keeps the starting symmetry unless such an order lowers it. All this is at 0 K, for perfectly ordered crystals, without zero-point energy, spin–orbit coupling or a Hubbard U. VASP gives the energies, forces and stresses, and our own optimiser moves the atoms and the cell, with the stress corrected for the finite cutoff."}, "structure": {"cell": {"a": 3.002, "c": 3.931}, "sites": [["Pt", "1a", 0, 0, 0], ["Hg", "1d", 0.5, 0.5, 0.5]], "relaxed_in": "rev-vdW-DF2", "starting_structure": "a measured one from the Crystallography Open Database", "before_relaxation": {"space_group": "P4/mmm", "cell": {"a": 2.971, "c": 3.825}, "sites": [["Pt", "1a", 0, 0, 0], ["Hg", "1d", 0.5, 0.5, 0.5]]}}, "values": {"volume_Å3_per_atom": 17.71, "density_g_per_cm3": 18.55, "formation_energy_eV_per_atom": 0.022, "band_gap_eV": 0.0, "magnetic_order": "none"}, "measured": ["Measured at an unlisted temperature: a = 2.971 Å and c = 3.825 Å (Monatshefte für Chemie 84, 692, 1953; COD 1523215). The relaxed volume is 4.9% larger."], "notes_on_the_results": {"notes": ["Relaxed PtHg: space group P4/mmm, 2 atoms in the primitive cell, 17.71 Å³ per atom, 18.55 g/cm³", "Neighbours: Pt has 8 Hg at 2.89 Å and 4 Pt at 3.00 Å [cuboctahedron]. Hg has 8 Pt at 2.89 Å and 4 Hg at 3.00 Å [cuboctahedron].", "Formation energy: 0.022 eV per atom, from fcc Pt (space group Fm-3m) and β-Hg (space group I4/mmm; rev-vdW-DF2 puts this form 18 meV per atom lower than α-Hg).", "Magnetism: no moments. No lower state came from starting with parallel spins.", "Band gap (rev-vdW-DF2): none, so it is a metal. The density of states at the Fermi level, averaged over about 0.1 eV, is 0.27 per eV per atom."]}, "run_times": {"this_calculation": ["VASP, rev-vdW-DF2 single point, 3 runs (2 atoms, light settings): from 16 s (1,134 k-points) to 28 s (1,134 k-points, spin-polarised) on 16 vCPUs, summing to 64 s.", "The learned potential PET-OMat, finite-difference Hessian to precondition DFT's relaxation, 2 runs (2 atoms): 8 to 10 s each on 4 vCPUs (Intel Xeon).", "VASP, rev-vdW-DF2 relaxation, 2 runs (2 atoms, 3 steps): 71 s (1,372 k-points) and 1.9 min (2,916 k-points) on 16 vCPUs.", "VASP, rev-vdW-DF2 single point with band energies (2 atoms, 1,134 k-points, bands at 288 k-points): 33 s on 16 vCPUs (Intel Xeon).", "Together these used 77 vCPU-minutes."]}}